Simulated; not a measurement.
{"formula": "Ba2AgTeO6", "space_group": "I4/m", "property": "surface energy and band edges", "of": {"face": "(1 0 1)", "termination": "half a plane of Ag, with O at 1.06 Å beneath it as cut"}, "method": {"name": "r²SCAN on a slab, with HSE06 for the band edges that are marked so", "program": "dft"}, "notes": ["The cut leaves half of one plane on each side, and a face that ends in a whole plane can have very different values.", "The cut breaks 19.7 Ba–O (2.79 to 3.28 Å) and 9.8 Ag–O (2.17 to 2.56 Å) bonds per nm², for the two new faces together.", "The slab is bare and stoichiometric. A learned potential (PET-OMat) chose its cut and starting positions, from which r²SCAN relaxed it, with its middle held.", "The values leave out spin–orbit coupling.", "The remaining notes are on the crystal's structure and ground state.", "r²SCAN can choose the wrong magnetic order, or give one to a crystal that really has none."], "caution": "Some of these results are doubtful; see the notes after them.", "values": {"surface_energy_J_per_m2": null, "ionisation_energy_eV": null, "electron_affinity_eV": null}, "structure": {"cell": {"a": 5.741, "c": 8.952}, "sites": [["Ag", "2a", 0, 0, 0], ["Ba", "4d", 0, 0.5, 0.25], ["Te", "2b", 0, 0, 0.5], ["O", "4e", 0, 0, 0.2858], ["O", "8h", 0.2197, 0.3081, 0]], "relaxed_in": "r²SCAN", "starting_structure": "a calculated one, made by putting other elements into a structure from the Materials Project or the Crystallography Open Database and relaxing it with the learned potential PET-OMat", "slab": {"atoms": 120, "thickness_A": 29.0, "surface_cell": {"a": 5.74, "b": 10.63, "gamma": 89.9}}}, "ground_state": {"method": "r²SCAN", "program": "dft", "energy_above_hull_meV_per_atom": 0, "magnetic_order": "antiferromagnetic"}, "notes_on_the_results": {"notes": ["The slab, or the cell that it's set against, may not have kept the crystal's state of spins and orbitals. So its figures are unreliable, and none is given as a value.", "The remaining notes are on the crystal's structure and ground state.", "Without a U, the gap in r²SCAN of a compound with moments on an open d shell can be several times too narrow."], "on_the_method": {"known_error": "None applies, since it gives no value."}}, "run_times": {"this_property": ["The learned potential PET-OMat, first guess at the structure, which DFT may not use (20 atoms): 9 s on 4 vCPUs (AMD EPYC).", "The learned potential PET-OMat, screening and relaxations of candidate slabs, 4 runs: from 1.7 min (at most 96 atoms, 1 face) to 9.3 min (at most 96 atoms, 11 faces) on 16 vCPUs (AMD EPYC), summing to 17 min.", "r²SCAN relaxation in a fixed cell, 11 runs (spin-polarised, cell with vacuum): from 71 s (60 atoms, 8 k-points, 6 steps) to 9.2 min (120 atoms, 28 k-points, 5 steps) on 16 vCPUs (AMD EPYC), summing to 50 min.", "r²SCAN single point, 18 runs: from 13 s (20 atoms, 108 k-points) to 18 min (120 atoms, 60 k-points, spin-polarised, cell with vacuum) on 16 vCPUs (AMD EPYC), summing to 60 min.", "r²SCAN single point with band energies, 4 runs (spin-polarised): from 8 s (20 atoms, 24 k-points, bands at 1 k-point) to 5.5 min (120 atoms, 9 k-points, bands at 14 k-points, cell with vacuum) on 16 vCPUs (AMD EPYC), summing to 10 min.", "HSE06 single point with band energies (20 atoms, 24 k-points, bands at 7 k-points, spin-polarised): 51 s on 16 vCPUs (AMD EPYC).", "HSE06 single point, 4 runs (cell with vacuum): from 2.7 min (80 atoms, 4 k-points) to 24 min (80 atoms, 8 k-points, spin-polarised) on 16 vCPUs (AMD EPYC), summing to 43 min.", "Together these used 48 vCPU-hours.", "These runs were for 4 cuts of its faces together."]}}